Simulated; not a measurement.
{"formula": "YSc2In3Se6", "space_group": "C2/m", "property": "point defect", "of": {"defect": "Sc vacancy"}, "method": {"name": "r²SCAN+rVV10 supercell at one k-point, searched from several starting structures in PBEsol, corrected for its size, and set against HSE06's band edges", "program": "VASP 6.6.1, with our DFT code for the band edges and the permittivity, and pydefect 0.10.1 for the correction"}, "notes": ["Charges from +1 to −3 were calculated, in a supercell of 48 atoms whose images lie 11.2 Å apart. There, at one mean-value k-point, away from Γ, VASP relaxed 21 defect structures with PBEsol, and then, with r²SCAN+rVV10, the best at each charge that the defect held. A relaxation stops, often at its first step in the second functional, once it is predicted to gain under 4 meV more in the first or 8 meV in the second, and that gain is counted. One that runs out of steps may have up to 50 meV left. The size correction (after Kumagai and Oba) uses a static permittivity of 30 to 54 by axis.", "At a charge of −1 or above, the vacancy's holes can bond the anions around it in many ways. So further starting structures brought those anions together, or moved one towards the empty site. The most promising new structures, if any, were also relaxed in r²SCAN+rVV10, and count where it finds them clearly lower. A still lower one isn't ruled out."], "caution": "Some of these results are doubtful; see the notes after them.", "values": {"host_band_gap_eV": 0.73, "stable_charges": [0, -1, -2, -3], "transition_levels": [{"charges": "0/-1", "above_valence_band_eV": 0.0, "below_conduction_band_eV": 0.73, "kind": "shallow acceptor"}, {"charges": "-1/-2", "above_valence_band_eV": 0.01, "below_conduction_band_eV": 0.72, "kind": "shallow acceptor"}, {"charges": "-2/-3", "above_valence_band_eV": 0.02, "below_conduction_band_eV": 0.71, "kind": "shallow acceptor"}], "formation_energy_with_fermi_level_at_valence_band_top_eV": {"0": 0.45, "-1": 0.45, "-2": 0.46, "-3": 0.48}, "formation_energy_with_fermi_level_in_mid_gap_eV": -0.62, "growth_for_these_energies": {"favours_the_defect": "most", "chemical_potentials_from_elements_at_0_K_eV": {"Sc": -2.98}, "in_equilibrium_with": ["the phases into which the crystal would decompose, in its place", "elemental In", "solid InSe from the Materials Project", "solid Sc₂Se₃ from the Materials Project"]}}, "structure": {"cell": {"a": 6.879, "b": 11.895, "c": 7.959, "beta": 106.67}, "sites": [["Y", "2a", 0, 0, 0], ["Sc", "4g", 0, 0.3332, 0], ["In", "2d", 0, 0.5, 0.5], ["In", "4h", 0, 0.1625, 0.5], ["Se", "4i", 0.2799, 0, 0.7994], ["Se", "8j", 0.2414, 0.1733, 0.2053]], "relaxed_in": "r²SCAN+rVV10", "starting_structure": "a calculated one from the Alexandria database"}, "ground_state": {"method": "r²SCAN+rVV10", "program": "our DFT code", "energy_above_hull_meV_per_atom": 40, "magnetic_order": "none"}, "notes_on_the_results": {"notes": ["Aligned by the mean electrostatic potential, HSE06's valence-band top lies 0.09 eV below r²SCAN+rVV10's, and its conduction-band bottom 0.18 eV above r²SCAN+rVV10's, whose gap is 0.46 eV with the supercell's settings. Unless it is said below, a deep level stays put while those edges move, so its depth changes by that edge's shift.", "The level (0/−1) is shallow: no deeper state of its hole was found by a search that began in PBEsol, and a hydrogen-like model with a calculated band mass of 0.22 free-electron masses binds it by under 0.01 eV. The level (−1/−2) is shallow: no deeper state of its hole was found by a search that began in PBEsol, and a hydrogen-like model with a calculated band mass of 0.22 free-electron masses binds it by under 0.01 eV. The level (−2/−3) is shallow: no deeper state of its hole was found by a search that began in PBEsol, and a hydrogen-like model with a calculated band mass of 0.22 free-electron masses binds it by roughly 0.02 eV.", "At a charge of −3, its 6 nearest Se (at first 2.73 Å away) move about 0.15 Å outwards.", "These energies put the crystal 40 meV per atom above its competing phases of other formulas, so it is taken as level with them, which narrows the chemical potentials' range or fixes them.", "With the Fermi level at the valence-band top, the formation energy is 4.84 eV at a charge of +1. By these runs that charge is never stable, and in a larger cell the defect may not keep it.", "With the Fermi level less than 0.57 eV below the conduction-band bottom its energy is below zero, so it would form until it had pushed the Fermi level back.", "The remaining notes are on the crystal's structure and ground state.", "In r²SCAN+rVV10, a gap as narrow as this crystal's is often half the real one, or less."], "on_the_method": {"known_error": "This sort of defect wasn't checked systematically, but donors' levels deeper than 0.1 eV were 0.4 eV from measured ones on average, and anion vacancies' 0.6 eV; formation energies were 0.5 eV off for Schottky and Frenkel pairs, nearly all in halides, and a like calculation of neutral oxygen vacancies was 0.8 eV off."}}, "run_times": {"this_property": ["Our DFT code, r²SCAN single point (12 atoms, 30 k-points): 13 s on 4 vCPUs (AMD EPYC).", "Our DFT code, r²SCAN single point (12 atoms, 160 k-points): 11 s on 16 vCPUs (AMD EPYC).", "Our DFT code, r²SCAN single point with band energies, 2 runs (12 atoms, 84 k-points): 10 s (bands at 36 k-points) and 17 s (bands at 135 k-points) on 16 vCPUs (AMD EPYC).", "Our DFT code, HSE06 single point with band energies (12 atoms, 48 k-points, bands at 4 k-points): 3.6 min on 16 vCPUs (AMD EPYC).", "Our DFT code, r²SCAN single point with band energies (12 atoms, 63 k-points, bands at 4 k-points): 14 s on 4 vCPUs (AMD EPYC).", "Our DFT code, r²SCAN DFPT Γ-point phonons, permittivity and Born charges with their ground state (12 atoms, 84 k-points, 525-point k-mesh for the density and further k-points of its own for the field's response): 5.2 min on 16 vCPUs (AMD EPYC).", "pydefect, finite-size charge corrections, 24 runs: 2 to 3 s each on 4 vCPUs (AMD EPYC), summing to 61 s.", "Its runs, timed or not, include those on the perfect crystal, and any on an element, but not those behind its hull of competing phases."]}}